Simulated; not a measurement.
{"formula": "GaF3", "space_group": "R-3c", "property": "point defect", "of": {"defect": "interstitial F"}, "method": {"name": "r²SCAN supercell at one k-point, searched from several starting structures in PBEsol, relaxed in VASP, given its energies by single points in our DFT code, corrected for its size, and set against HSE06's band edges", "program": "VASP 6.6.1 for the supercells' structures, with our DFT code for their energies, our DFT code for the band edges and the permittivity, and pydefect 0.10.1 for the correction", "known_error": "This sort of defect wasn't checked systematically, but donors' levels deeper than 0.1 eV were 0.4 eV from measured ones on average, and anion vacancies' 0.6 eV; formation energies were 0.5 eV off for Schottky and Frenkel pairs, nearly all in halides, and a like calculation of neutral oxygen vacancies was 0.8 eV off. All those tests but the oxygen vacancies' had VASP's energies for the supercells, and not our DFT code's. The cells weren't relaxed again in our DFT code, which would usually change the energies only slightly. A capture's relaxation and emission peak are more sensitive to that."}, "notes": ["Charges from +1 to −1 were calculated, in a supercell of 64 atoms whose images lie 9.9 Å apart. There, at one mean-value k-point, away from Γ, VASP relaxed nine defect structures with PBEsol, and then, with r²SCAN, the best at each charge that the defect held. A relaxation stops, often at its first step in the second functional, once it is predicted to gain under 4 meV more in the first or 8 meV in the second, and that gain is counted. One that runs out of steps may have up to 50 meV left. The size correction (after Kumagai and Oba) uses a static permittivity of 5.8 to 6.6 by axis.", "The remaining notes are on the crystal's structure and ground state.", "The gap of a halide in r²SCAN is typically 25 to 35% too narrow, by our tests."], "caution": "Some of these results are doubtful; see the notes after them.", "values": {"host_band_gap_eV": 7.75, "stable_charges": [1, 0, -1], "transition_levels": [{"charges": "+1/0", "above_valence_band_eV": 1.81, "below_conduction_band_eV": 5.94}, {"charges": "0/-1", "above_valence_band_eV": 3.84, "below_conduction_band_eV": 3.91}], "formation_energy_with_fermi_level_at_valence_band_top_eV": {"+1": 0.83, "0": 2.64, "-1": 6.47}, "formation_energy_with_fermi_level_in_mid_gap_eV": 2.6, "growth_for_these_energies": {"favours_the_defect": "most", "chemical_potentials_from_elements_at_0_K_eV": {"F": -1.09}, "in_equilibrium_with": ["F₂ gas at 1000 K and 1 bar"]}, "opposite_growth": {"chemical_potentials_from_elements_at_0_K_eV": {"F": -3.87}, "in_equilibrium_with": ["elemental Ga"], "adds_to_formation_energy_eV": 2.78}, "unpaired_electrons": {"+1": 0, "0": 1, "-1": 0}, "capture_of_a_carrier": {"charge_before": 0, "captures": "electron", "zero_phonon_line_eV": 3.91, "relaxation_energy_eV": null, "mean_phonon_energy_meV": null, "huang_rhys_factor": null, "classical_barrier_to_nonradiative_capture_eV": null, "emission_peak_if_radiative_eV": null, "emission_width_at_300_K_eV": null}}, "structure": {"cell": {"a": 4.936, "c": 13.1}, "sites": [["Ga", "6b", 0, 0, 0], ["F", "18e", 0.3805, 0, 0.25]], "relaxed_in": "r²SCAN", "starting_structure": "a measured one from the Crystallography Open Database"}, "ground_state": {"method": "r²SCAN", "program": "our DFT code", "energy_above_hull_meV_per_atom": 0, "magnetic_order": "none"}, "notes_on_the_results": {"notes": ["Aligned by the mean electrostatic potential, HSE06's valence-band top lies 1.13 eV below r²SCAN's, and its conduction-band bottom 0.41 eV above r²SCAN's, whose gap is 6.21 eV with the supercell's settings. Unless it is said below, a deep level stays put while those edges move, so its depth changes by that edge's shift.", "The formation energies and levels are from single points in our DFT code with r²SCAN, at the same k-point, on the structures that VASP relaxed: the perfect cell's and the defect's at charges of +1, 0 and −1. The elements' energies are our DFT code's too, as the chemical potentials are. The structures, the spins, the orbitals that decide which states count and the relaxation that follows a capture are VASP's. So are r²SCAN's own gap and band edges above, and the energy by which the perfect crystal traps a carrier, which therefore compares only roughly with the energies here.", "At a charge of −1, it has 2 Ga at 1.92 to 2.00 Å and 4 F at 2.25 to 2.34 Å, and one F atom has moved 0.9 Å away from it. At a charge of 0, with one unpaired electron and 73% of the atoms' spin on one F, it has 2 F at 2.00 Å. At a charge of +1, it has 2 F at 1.70 Å.", "From its element at 0 K, whatever else that would form, it costs 1.09 eV less.", "At a charge of 0 the defect can capture an electron from the conduction-band bottom, which frees 3.91 eV. The energy that the atoms then give to phonons is uncertain, since before they move the captured carrier may lie partly in a band, so it isn't given, and nor is what follows from it. Any error in HSE06's gap passes into these energies.", "F₂ is taken as no richer than at 1000 K and 1 bar, and all else is at 0 K. With the Fermi level less than 1.28 eV below the conduction-band bottom its energy is below zero, so it would form until it had pushed the Fermi level back.", "By this method, the last hole at a charge of +1 is bound hardly more deeply, if at all, than one that traps itself in the perfect crystal, which gains 1.77 eV with its self-interaction avoided. So it may belong or pass to the host, and that charge may not be stable. Each charge's spin was chosen at a k-point that splits degenerate levels, and in PBEsol unless another came close there, so a higher one may be the true one. Only the nearest neighbours are listed, so longer bonds may be left out. HSE06 often makes so wide a gap too narrow, by a few tenths of an eV or, in the widest, by over 2 eV, so levels may lie further from one edge or both than is given, and one just inside the true gap may be missed. The edges' error also passes into the formation energies of charged states, and of those with a shallow or localised carrier."]}, "run_times": {"this_property": ["Our DFT code, r²SCAN single point (8 atoms, 100 k-points): 3 s on 4 vCPUs (AMD EPYC 9R45).", "Our DFT code, HSE06 single point with band energies (8 atoms, 4×4×4 k-mesh, bands at 2 k-points): 14 s on 16 vCPUs (Intel Xeon).", "Our DFT code, r²SCAN single point with band energies (8 atoms, 6×6×6 k-mesh, bands at 4 k-points): 5 s on 4 vCPUs (Intel Xeon).", "Our DFT code, r²SCAN DFPT Γ-point phonons, permittivity and Born charges with their ground state (8 atoms, 100 k-points, further k-points of its own for the field's response): 25 s on 4 vCPUs (AMD EPYC).", "pydefect, finite-size charge corrections, 11 runs: 2 to 3 s each on 4 vCPUs (AMD EPYC), summing to 23 s.", "Our DFT code, r²SCAN single point, 4 runs (1 k-point): from 15 s (64 atoms) to 57 s (65 atoms, spin-polarised) on 4 vCPUs (Intel Xeon), summing to 2.2 min.", "Its runs, timed or not, include those on the perfect crystal, and any on an element, but not those behind its hull of competing phases."]}}